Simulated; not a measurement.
{"formula": "WCrP", "space_group": "Pnma", "property": "magnetic moments under pressure", "method": {"name": "r²SCAN, from cells of slightly less and more volume with the shape and atoms relaxed, at 0 K", "program": "dft", "known_error": "In our tests of r²SCAN on three strongly magnetic metals, the net moment's fall with pressure was within 12% of the measured one in two of them, but three times too small in YFe₂, and in 29 crystals whose d ln m/d ln V was 1 or more, another meta-GGA found no magnetic order in half, and typically differed by a factor of two in the rest."}, "notes": ["r²SCAN can give V, Cr or Mn moments that are too large, or that the real metal lacks, and may then make it far too soft. In one test, on ten metals in which a third or more of the atoms were of those elements and had at least 1 μB, three bulk moduli were 24 to 43% below the measured ones, and the rest within 18%.", "The values leave out spin–orbit coupling.", "The remaining notes are on the crystal's structure and ground state.", "r²SCAN puts the magnetic metals Cr, Fe and Co too low in energy beside many of their compounds, so one that has been made can seem unstable, most of all where that element is among its competing phases.", "r²SCAN can give a metal moments that are too large, or that the real one lacks, and can choose the wrong order."], "caution": "The crystal's structure or ground state is in some doubt; see the notes after the results.", "values": {"log_moment_slope_with_log_volume": 2.43, "hydrostatic_bulk_modulus_GPa": 246}, "structure": {"cell": {"a": 6.241, "b": 3.409, "c": 7.207}, "sites": [["W", "4c", 0.0284, 0.25, 0.1609], ["Cr", "4c", 0.1437, 0.25, 0.5594], ["P", "4c", 0.2711, 0.25, 0.8636]], "relaxed_in": "r²SCAN", "starting_structure": "a calculated one from the Alexandria database"}, "ground_state": {"method": "r²SCAN", "program": "dft", "energy_above_hull_meV_per_atom": 136, "magnetic_order": "antiferromagnetic"}, "notes_on_the_results": {"notes": ["With 2% less and more volume (steps of 0.02 in ln V), and the shape and atoms relaxed, in the same magnetic order, the pressure changes by +5.19 and −4.65 GPa, which is a bulk modulus of 246 GPa. Each 1% of volume changes a by 0.43%, b by 0.19% and c by 0.37%.", "The integral of the spin density's size, which is 0.65 μB per atom, changes by −4.82% when squeezed and by +4.89% when stretched, so d ln m/d ln V is 2.43.", "The remaining notes are on the crystal's structure and ground state.", "In its magnetic order, a distortion shifts atoms by up to 0.03 Å, which is averaged out in the structure that is given."]}, "run_times": {"this_property": ["r²SCAN relaxation in a fixed cell, 6 runs (24 atoms, 300 k-points, spin-polarised): from 94 s (3 steps) to 3.0 min (5 steps) on 16 vCPUs (Intel Xeon), summing to 14 min."]}}